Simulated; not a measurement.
{"material": "Pd(111) on TiN(001) (rock salt structure)", "family": "metal films on conducting carbides and nitrides", "design": {"metal": "Pd(111)", "substrate": "TiN(001)"}, "interface": "Pd(111) on TiN(001) (rock salt structure)", "metal_structure": "fcc", "model": "A clean film on a clean face, at 0 K. It is strained to a common cell with at least six of its atoms to a layer, and never to a smaller one or a multiple of that, even where the two lattices match, so it usually meets the face at many different sites. The work of adhesion is the work to part them, or twice the metal's surface energy if that is less. The contact angle follows from it by the Young–Dupré equation.", "method": "r²SCAN+rVV10 with PAW at 450 eV, in the DFT code. The learned potential PET-MAD searched for the face's reconstruction and the film's placing, and DFT relaxed the lowest that it found, with the ceramic's lower half held and the film's outer layers rigid. There is no dipole correction. Each material's crystal and surface energy, and an insulator's band edges, were calculated once beforehand, and aren't among this design's timed runs.", "check_against_measurements": {"summary": "The work of adhesion was compared with published wetting, mostly read at second hand (Samsonov 1980, Xiao 1996, Nicholas 1998, Frage 2002, and others). Nearly all is of liquid drops, whose works were divided by 0.78, the median ratio of the liquids' measured tensions to the calculated surface energies. Only six pairs on these crystals were scored, too few for a verdict. Changes between Ag, Cu, Co and Ni on TiN were 0.89 J/m² off, against 1.68 for predicting none. The one change of substrate was 2.7 J/m² off, against a single doubtful angle for Co on ZrN, so the least change is supported only for a change of metal. On TiN and TiC, Ag, Cu, Co and Sn came out 0.5 to 1.2 J/m² too high. Pairs that reacted in the laboratory or were disputed were left out, though some are allowed here, such as Co on TiC. The angle was not scored, and the height is unchecked. Those six are all on the rock salt structure. Two that were found later, Cu on Mo₂C and Ag on Ti₂SnC, were missed by 0.1 and 0.2 J/m². The second was calculated to wet fully, so its value is just twice silver's surface energy. The other structures are unchecked, as are films of Sb, Bi and compounds.", "properties": {"work of adhesion": {"bar": "missed, with an error in a change of 1.30 J/m² where at most 0.45 was allowed, on 4 independent changes where 8 were needed", "least_change_taken_as_resolved": "1.5 J/m²"}}}, "known_limit": "The work to part is the strained film's, while the metal's surface energy is the unstrained one. The contact angle, the cap on the work of adhesion and any interface energy therefore mix the two, and may be biased where the strain changes the film's area by over 5%, as it does in this cell. The size of that bias wasn't calculated.", "work_of_adhesion_J_per_m2": 2.71, "work_to_part_J_per_m2": 2.71, "work_to_part_before_sides_relax_J_per_m2": 3.88, "work_to_part_by_PET_MAD_J_per_m2": 1.9, "contact_angle_degrees": 64, "metal_surface_energy_J_per_m2": 1.89, "ceramic_surface_energy_mean_of_both_faces_J_per_m2": 1.86, "first_layer_above_highest_ceramic_atom_angstrom": 2.29, "first_layer_to_nearest_ceramic_atom": {"Pd–Ti": {"least_angstrom": 2.46, "mean_angstrom": 2.64}, "Pd–N": {"least_angstrom": 2.52, "mean_angstrom": 2.82}}, "area_angstrom2": 89.3, "film_principal_strains": [-0.0289, -0.0656], "angle_as_laid_between_film_shortest_in_plane_bond_and_face_shortest_repeat_degrees": 4.4, "k_mesh": [3, 3, 1], "structure_relaxed_by_PET_MAD": {"cell_angstrom": [[2.988, 8.963, 0.0], [-8.963, 2.988, 0.0], [0.0, 0.0, 26.911]], "elements": ["Ti", "Ti", "Ti", "Ti", "Ti", "Ti", "Ti", "Ti", "Ti", "Ti", "N", "N", "N", "N", "N", "N", "N", "N", "N", "N", "Ti", "Ti", "Ti", "Ti", "Ti", "Ti", "Ti", "Ti", "Ti", "Ti", "N", "N", "N", "N", "N", "N", "N", "N", "N", "N", "Ti", "Ti", "Ti", "Ti", "Ti", "Ti", "Ti", "Ti", "Ti", "Ti", "N", "N", "N", "N", "N", "N", "N", "N", "N", "N", "Ti", "Ti", "Ti", "Ti", "Ti", "Ti", "Ti", "Ti", "Ti", "Ti", "N", "N", "N", "N", "N", "N", "N", "N", "N", "N", "Pd", "Pd", "Pd", "Pd", "Pd", "Pd", "Pd", "Pd", "Pd", "Pd", "Pd", "Pd", "Pd", "Pd", "Pd", "Pd", "Pd", "Pd", "Pd", "Pd", "Pd", "Pd", "Pd", "Pd", "Pd", "Pd", "Pd", "Pd", "Pd", "Pd", "Pd", "Pd", "Pd", "Pd", "Pd", "Pd", "Pd", "Pd", "Pd", "Pd", "Pd", "Pd", "Pd", "Pd", "Pd", "Pd", "Pd", "Pd", "Pd", "Pd", "Pd", "Pd", "Pd", "Pd", "Pd", "Pd", "Pd", "Pd", "Pd", "Pd"], "positions_angstrom": [[-4.482, 4.481, 5.66], [-4.482, 7.469, 5.66], [-4.482, 10.456, 5.66], [-1.494, 4.481, 5.66], [-1.494, 7.469, 5.66], [-1.494, 10.456, 5.66], [-7.469, 4.481, 5.66], [1.494, 4.481, 5.66], [1.494, 7.469, 5.66], [-1.494, 1.493, 5.66], [-5.976, 5.975, 5.5], [-5.976, 8.963, 5.5], [2.987, 8.963, 5.5], [-2.988, 5.975, 5.5], [-2.988, 8.963, 5.5], [-5.976, 2.987, 5.5], [-0.0, 2.987, 5.5], [-0.0, 5.975, 5.5], [-0.0, 8.963, 5.5], [-2.988, 2.987, 5.5], [-5.975, 2.988, 7.657], [-5.975, 5.975, 7.657], [-5.975, 8.963, 7.657], [-2.988, 2.988, 7.657], [-2.988, 5.975, 7.657], [-2.988, 8.963, 7.657], [0.0, 0.0, 7.657], [-0.0, 2.988, 7.657], [-0.0, 5.975, 7.657], [-0.0, 8.963, 7.657], [-4.482, 4.481, 7.657], [-4.482, 7.469, 7.657], [-4.482, 10.457, 7.657], [-1.494, 4.481, 7.657], [-1.494, 7.469, 7.657], [-4.482, 1.494, 7.657], [-7.469, 4.481, 7.657], [1.494, 4.481, 7.657], [1.494, 7.469, 7.657], [-1.494, 1.494, 7.657], [-4.478, 4.481, 9.765], [-4.476, 7.47, 9.763], [-4.476, 10.456, 9.761], [-1.495, 4.482, 9.759], [-1.494, 7.47, 9.755], [-4.481, 1.495, 9.762], [-7.47, 4.482, 9.759], [1.488, 4.483, 9.761], [1.488, 7.469, 9.761], [-1.498, 1.496, 9.763], [-5.973, 5.976, 9.817], [-5.973, 8.962, 9.818], [0.001, -0.001, 9.817], [-2.986, 5.976, 9.829], [-2.985, 8.962, 9.826], [-5.972, 2.986, 9.823], [0.001, 2.989, 9.824], [0.002, 5.976, 9.827], [0.003, 8.963, 9.828], [-2.986, 2.988, 9.831], [-5.975, 2.954, 12.002], [-5.982, 5.942, 11.945], [-5.972, 8.962, 11.942], [-2.986, 2.997, 12.002], [-2.974, 6.0, 12.015], [-2.973, 8.961, 12.033], [2.989, 8.994, 11.946], [-0.006, 3.014, 12.002], [-0.015, 5.972, 12.018], [-0.01, 8.944, 12.001], [-4.482, 4.477, 11.858], [-4.485, 7.468, 11.856], [-4.48, 10.456, 11.842], [-1.494, 4.49, 11.837], [-1.489, 7.471, 11.824], [-1.489, 10.453, 11.842], [-7.47, 4.481, 11.838], [1.495, 4.481, 11.85], [1.499, 7.472, 11.864], [-1.491, 1.501, 11.86], [-7.901, 12.912, 14.357], [-8.105, 10.324, 14.328], [-5.308, 16.692, 14.366], [-5.499, 14.103, 14.437], [-10.096, 14.323, 14.389], [-10.298, 11.731, 14.373], [-10.486, 9.127, 14.362], [-7.693, 15.496, 14.372], [-12.282, 15.73, 14.447], [-12.48, 13.136, 14.384], [-12.673, 10.537, 14.334], [-9.888, 16.907, 14.362], [-5.696, 11.516, 14.456], [-14.862, 11.93, 14.478], [-12.08, 18.319, 14.465], [-7.026, 14.158, 16.79], [-7.23, 11.567, 16.78], [-7.428, 8.98, 16.792], [-4.635, 15.354, 16.815], [-9.215, 15.552, 16.778], [-9.413, 12.961, 16.78], [-9.61, 10.372, 16.767], [-6.822, 16.747, 16.778], [-11.402, 16.945, 16.817], [-11.605, 14.35, 16.802], [-11.806, 11.76, 16.773], [-9.017, 18.139, 16.761], [-13.796, 15.752, 16.83], [-13.992, 13.163, 16.832], [-14.188, 10.574, 16.826], [-6.143, 15.384, 19.164], [-6.342, 12.795, 19.164], [-6.541, 10.206, 19.164], [-6.74, 7.617, 19.164], [-8.334, 16.779, 19.164], [-8.533, 14.19, 19.164], [-8.732, 11.6, 19.164], [-8.931, 9.011, 19.164], [-10.525, 18.173, 19.164], [-10.724, 15.584, 19.164], [-10.923, 12.994, 19.164], [-11.122, 10.405, 19.164], [-12.915, 16.978, 19.164], [-13.114, 14.389, 19.164], [-13.313, 11.799, 19.164], [-7.869, 12.862, 21.411], [-8.068, 10.272, 21.411], [-5.28, 16.646, 21.411], [-5.479, 14.057, 21.411], [-10.06, 14.256, 21.411], [-10.259, 11.666, 21.411], [-10.458, 9.077, 21.411], [-7.67, 15.451, 21.411], [-12.251, 15.65, 21.411], [-12.45, 13.061, 21.411], [-12.649, 10.472, 21.411], [-9.861, 16.845, 21.411], [-5.678, 11.467, 21.411], [-14.84, 11.866, 21.411], [-12.052, 18.239, 21.411]]}, "structure_relaxed_by_DFT": {"cell_angstrom": [[2.988, 8.963, 0.0], [-8.963, 2.988, 0.0], [0.0, 0.0, 26.911]], "elements": ["Ti", "Ti", "Ti", "Ti", "Ti", "Ti", "Ti", "Ti", "Ti", "Ti", "N", "N", "N", "N", "N", "N", "N", "N", "N", "N", "Ti", "Ti", "Ti", "Ti", "Ti", "Ti", "Ti", "Ti", "Ti", "Ti", "N", "N", "N", "N", "N", "N", "N", "N", "N", "N", "Ti", "Ti", "Ti", "Ti", "Ti", "Ti", "Ti", "Ti", "Ti", "Ti", "N", "N", "N", "N", "N", "N", "N", "N", "N", "N", "Ti", "Ti", "Ti", "Ti", "Ti", "Ti", "Ti", "Ti", "Ti", "Ti", "N", "N", "N", "N", "N", "N", "N", "N", "N", "N", "Pd", "Pd", "Pd", "Pd", "Pd", "Pd", "Pd", "Pd", "Pd", "Pd", "Pd", "Pd", "Pd", "Pd", "Pd", "Pd", "Pd", "Pd", "Pd", "Pd", "Pd", "Pd", "Pd", "Pd", "Pd", "Pd", "Pd", "Pd", "Pd", "Pd", "Pd", "Pd", "Pd", "Pd", "Pd", "Pd", "Pd", "Pd", "Pd", "Pd", "Pd", "Pd", "Pd", "Pd", "Pd", "Pd", "Pd", "Pd", "Pd", "Pd", "Pd", "Pd", "Pd", "Pd", "Pd", "Pd", "Pd", "Pd", "Pd", "Pd"], "positions_angstrom": [[-4.482, 4.481, 5.66], [-4.482, 7.469, 5.66], [-4.482, 10.456, 5.66], [-1.494, 4.481, 5.66], [-1.494, 7.469, 5.66], [-1.494, 10.456, 5.66], [-7.469, 4.481, 5.66], [1.494, 4.481, 5.66], [1.494, 7.469, 5.66], [-1.494, 1.493, 5.66], [-5.976, 5.975, 5.5], [-5.976, 8.963, 5.5], [2.987, 8.963, 5.5], [-2.988, 5.975, 5.5], [-2.988, 8.963, 5.5], [-5.976, 2.987, 5.5], [-0.0, 2.987, 5.5], [-0.0, 5.975, 5.5], [-0.0, 8.963, 5.5], [-2.988, 2.987, 5.5], [-5.975, 2.988, 7.657], [-5.975, 5.975, 7.657], [-5.975, 8.963, 7.657], [-2.988, 2.988, 7.657], [-2.988, 5.975, 7.657], [-2.988, 8.963, 7.657], [0.0, 0.0, 7.657], [0.0, 2.988, 7.657], [0.0, 5.975, 7.657], [0.0, 8.963, 7.657], [-4.482, 4.481, 7.657], [-4.482, 7.469, 7.657], [-4.482, 10.457, 7.657], [-1.494, 4.481, 7.657], [-1.494, 7.469, 7.657], [-4.482, 1.494, 7.657], [-7.469, 4.481, 7.657], [1.494, 4.481, 7.657], [1.494, 7.469, 7.657], [-1.494, 1.494, 7.657], [-4.483, 4.476, 9.763], [-4.476, 7.468, 9.761], [-4.472, 10.463, 9.765], [-1.493, 4.484, 9.754], [-1.494, 7.471, 9.747], [-4.483, 1.495, 9.758], [-7.47, 4.478, 9.767], [1.485, 4.472, 9.762], [1.489, 7.472, 9.759], [-1.493, 1.502, 9.762], [-5.974, 5.974, 9.819], [-5.976, 8.963, 9.814], [-0.002, 0.002, 9.82], [-2.99, 5.976, 9.825], [-2.988, 8.963, 9.822], [-5.974, 2.987, 9.821], [-0.001, 2.988, 9.823], [0.001, 5.976, 9.823], [0.002, 8.965, 9.825], [-2.988, 2.989, 9.828], [-5.964, 2.957, 12.058], [-5.973, 5.949, 11.996], [-5.975, 8.961, 11.961], [-2.984, 2.997, 12.016], [-2.966, 6.002, 12.02], [-2.964, 8.963, 12.039], [2.984, 8.988, 12.002], [-0.014, 3.015, 12.052], [-0.022, 5.974, 12.022], [-0.015, 8.946, 12.01], [-4.485, 4.476, 11.808], [-4.485, 7.469, 11.807], [-4.483, 10.457, 11.794], [-1.494, 4.489, 11.786], [-1.492, 7.471, 11.774], [-1.491, 10.453, 11.788], [-7.47, 4.477, 11.794], [1.495, 4.477, 11.802], [1.497, 7.472, 11.815], [-1.492, 1.504, 11.81], [-7.908, 12.929, 14.271], [-8.115, 10.337, 14.252], [-5.32, 16.699, 14.329], [-5.509, 14.109, 14.427], [-10.116, 14.329, 14.328], [-10.309, 11.739, 14.35], [-10.492, 9.14, 14.351], [-7.698, 15.511, 14.334], [-12.288, 15.753, 14.439], [-12.482, 13.157, 14.355], [-12.675, 10.55, 14.28], [-9.898, 16.914, 14.273], [-5.701, 11.53, 14.439], [-14.864, 11.946, 14.419], [-12.084, 18.337, 14.441], [-7.042, 14.145, 16.734], [-7.245, 11.559, 16.711], [-7.437, 8.975, 16.716], [-4.642, 15.35, 16.763], [-9.218, 15.552, 16.701], [-9.415, 12.96, 16.706], [-9.614, 10.367, 16.713], [-6.832, 16.737, 16.729], [-11.395, 16.948, 16.759], [-11.602, 14.352, 16.745], [-11.806, 11.76, 16.713], [-9.019, 18.137, 16.692], [-13.802, 15.746, 16.79], [-13.994, 13.158, 16.779], [-14.186, 10.575, 16.765], [-6.145, 15.374, 19.098], [-6.344, 12.785, 19.098], [-6.544, 10.196, 19.098], [-6.743, 7.606, 19.098], [-8.336, 16.768, 19.098], [-8.536, 14.179, 19.098], [-8.735, 11.59, 19.098], [-8.934, 9.001, 19.098], [-10.527, 18.163, 19.098], [-10.726, 15.574, 19.098], [-10.926, 12.984, 19.098], [-11.125, 10.395, 19.098], [-12.917, 16.968, 19.098], [-13.116, 14.378, 19.098], [-13.316, 11.789, 19.098], [-7.872, 12.851, 21.345], [-8.071, 10.262, 21.345], [-5.282, 16.636, 21.345], [-5.481, 14.046, 21.345], [-10.062, 14.246, 21.345], [-10.262, 11.656, 21.345], [-10.461, 9.067, 21.345], [-7.672, 15.441, 21.345], [-12.253, 15.64, 21.345], [-12.453, 13.051, 21.345], [-12.652, 10.461, 21.345], [-9.863, 16.835, 21.345], [-5.681, 11.457, 21.345], [-14.843, 11.856, 21.345], [-12.054, 18.229, 21.345]]}, "run_times": ["search of a film's placings with PET-MAD (140 atoms): 66 s on 16 vCPUs (AMD EPYC).", "r²SCAN+rVV10 relaxation of a slab, 5 runs (60 to 140 atoms): 44 to 928 s each on 16 vCPUs (AMD EPYC, Intel Xeon)."]}